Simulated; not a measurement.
{"formula": "Ta0.25Sc0.75B2", "space_group": "P6/mmm", "property": "random alloy", "of": {"alloy": "Ta1-xScxB2", "x": 0.75}, "method": {"name": "r²SCAN on a special quasirandom cell of 60 atoms, at 0 K and without the entropy of mixing", "program": "The DFT code, and icet 4.0 for the arrangement", "known_error": "We have no test on such alloys, and in our tests on eight alloys of two metals, the mixing energy missed the measured or fitted one by 17 meV per atom on average, and by 48 in Cu–Au."}, "notes": ["Neither end member was found to have moments, and the cell was calculated without spin.", "The distances are means over each shared site's 12 nearest atoms.", "The formation energy is relative to hcp Sc (ferromagnetic in r²SCAN, unlike the real metal; the moments lower that metal by about 40 meV per Sc atom), bcc Ta and α-rhombohedral B."], "values": {"mixing_energy_meV_per_atom": -91.1, "interaction_parameter_eV_per_shared_site": -1.457, "formation_energy_eV_per_atom": -0.938, "density_g_per_cm3": 5.76, "volume_Å3_per_atom": 9.67, "volume_above_vegards_law_percent": -1.4, "mean_nearest_neighbour_distances_Å": {"Ta–B": 2.48, "Sc–B": 2.5}}, "structure": {"cell": {"a": 3.114, "c": 3.455}, "sites": [[{"Ta": 0.25, "Sc": 0.75}, "1a", 0, 0, 0], ["B", "2d", "1/3", "2/3", 0.5]], "relaxed_in": "r²SCAN", "starting_structure": "one between the relaxed TaB2 and ScB2, both begun in the structure of TaB2, which is a measured one from the Crystallography Open Database"}, "ground_state": {"method": "r²SCAN", "program": "dft", "energy_above_hull_meV_per_atom": 6}, "notes_on_the_results": {"notes": ["Among measured and predicted phases the hull is of Sc2TaB6 (P6/mmm) and ScB2 (P6/mmm), and lies 97 meV per atom below the end members in this structure, from which the mixing energy is taken.", "The mixing energy takes the end members on the cell's own k-points, and would be −91.0 meV per atom with them on their usual meshes. In our tests on small cells of metals, the k-points left errors of up to 4 meV per atom in the mixing energy.", "The structure is the supercell's average, in TaB2's symmetry, and the atoms lie up to 0.04 Å from its sites. A learned potential took the relaxation's first steps, and DFT finished it."]}, "run_times": {"this_property": ["r²SCAN single point, 5 runs (3 atoms): from 3 s (448 k-points, spin-polarised) to 25 s (3,600 k-points) on 4 vCPUs, summing to 38 s.", "r²SCAN relaxation (3 atoms, 1,584 k-points, 5 steps): 4 s on 4 vCPUs (Intel Xeon 6975P-C).", "r²SCAN relaxation (3 atoms, 8,820 k-points, 6 steps): 3 s on one H100 GPU.", "r²SCAN single point with band energies (3 atoms, 2,028 k-points, bands at 540 k-points): 5 s on 4 vCPUs (Intel Xeon 6975P-C).", "r²SCAN single point with density of states (3 atoms, 6,137 k-points): 4 s on 4 vCPUs (AMD EPYC 9R05).", "r²SCAN+SOC single point with density of states (3 atoms, 6,137 k-points): 3 s on one H100 GPU.", "The learned potential PET-MAD, first guess at the structure, which DFT may not use (3 atoms): 14 s on 4 vCPUs (AMD EPYC).", "r²SCAN single point, 5 runs (3 atoms): from 5 s (1,210 k-points, spin-polarised, light settings) to 36 s (3,600 k-points) on 4 vCPUs (Intel Xeon), summing to 60 s.", "r²SCAN single point (60 atoms, 180 k-points): 3.7 min on 16 vCPUs (Intel Xeon).", "r²SCAN relaxation, 2 runs (3 atoms): 9 s (1,584 k-points, 7 steps) and 20 s (8,379 k-points, 4 steps) on 4 vCPUs (Intel Xeon).", "r²SCAN relaxation (60 atoms, 80 k-points, 4 steps): 3.1 min on 16 vCPUs (Intel Xeon).", "r²SCAN single point with band energies (3 atoms, 1,617 k-points, bands at 500 k-points): 7 s on 4 vCPUs (Intel Xeon).", "The learned potential PET-MAD, relaxations of the shaken end members, with the choice of their supercell (60 atoms): 27 s on 4 vCPUs (AMD EPYC).", "icet and the learned potential PET-MAD, search for a special quasirandom structure, and its relaxation to start DFT from (60 atoms): 28 s on 4 vCPUs (AMD EPYC).", "Together these used 2.1 vCPU-hours and 6 s of an H100.", "Of these, the runs added for a random alloy's supercell (methods run: r²SCAN, a learned potential) used 2.1 vCPU-hours and 3 s of an H100.", "A calculation may also rest on runs that weren't added for it.", "Its runs, timed or not, include those on its pure end members."]}}